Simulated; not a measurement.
{"formula": "TlHP2O6", "space_group": "P-1", "property": "spin–orbit splittings at the band edges", "method": {"name": "r²SCAN with spin–orbit coupling", "program": "dft", "known_error": "In our tests on 11 semiconductors with no atom heavier than tellurium, r²SCAN's split-off energies were typically 5% under the measured ones (in Carrier and Wei, arXiv:cond-mat/0403409), while its gaps are usually too narrow, and its spin splittings have had only one test against measurement (Sakano et al., arXiv:1205.3005)."}, "notes": ["The bands, and so the gap, were made self-consistent with spin–orbit coupling, with no atom moved.", "The crystal has an inversion, which with time reversal keeps every level twofold, so no band's spins are split.", "Coordinates of k are in the reciprocal axes of the conventional cell.", "The remaining notes are on the crystal's structure and ground state.", "The gap in r²SCAN is typically 20 to 30% too narrow, by our tests.", "With spin–orbit coupling a gap in r²SCAN is usually too narrow, so it needn't be nearer the real one than the gap without."], "caution": "The crystal's structure or ground state is in some doubt; see the notes after the results.", "structure": {"cell": {"a": 4.604, "b": 7.179, "c": 10.323, "alpha": 105.5, "beta": 112.65, "gamma": 89.67}, "sites": [["Tl", "2i", 0.1689, 0.1976, 0.4181], ["H", "2i", 0.1628, 0.7125, 0.8987], ["P", "2i", 0.0415, 0.6656, 0.2387], ["P", "2i", 0.5475, 0.164, 0.865], ["O", "2i", 0.0435, 0.5394, 0.7732], ["O", "2i", 0.245, 0.2593, 0.8797], ["O", "2i", 0.1495, 0.8117, 0.3853], ["O", "2i", 0.473, -0.0212, 0.7485], ["O", "2i", 0.2976, 0.6637, 0.168], ["O", "2i", 0.2401, 0.8428, 0.9809]], "relaxed_in": "r²SCAN", "starting_structure": "a guess, made by putting other elements into another crystal's structure, and relaxing or resizing it with learned potentials"}, "values": {"r²SCAN_gap_without_the_coupling_eV": 4.82, "r²SCAN_gap_with_the_coupling_eV": 4.6, "valence_top_at": "near k = (−0.35, 0.04, 0.35)", "conduction_bottom_at": "near k = (0, 0.29, −0.58)", "valence_spin_splitting_meV": 0, "valence_spin_splitting_coefficient_α_eV_Å": 0, "conduction_spin_splitting_meV": 0, "conduction_spin_splitting_coefficient_α_eV_Å": 0}, "ground_state": {"method": "r²SCAN", "program": "dft", "energy_above_hull_meV_per_atom": 0, "magnetic_order": "none"}, "notes_on_the_results": {"notes": ["Without the coupling, neither edge is a threefold level that lies clear of the other bands, so no split-off energy is given.", "The remaining notes are on the crystal's structure and ground state.", "The crystal's relaxation moved far from the starting structure."]}, "run_times": {"this_property": ["r²SCAN+SOC single point with band energies (20 atoms, 36 k-points, with a search for the band edges over many further k-points): 10 s on 16 vCPUs (AMD EPYC)."]}}